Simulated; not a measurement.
{"formula": "BaSrIrCu", "space_group": "R3m", "property": "electric field gradients and quadrupole couplings", "method": {"name": "r²SCAN+rVV10", "program": "dft", "known_error": "These runs use's own PAW data, which differ from the ground state's."}, "notes": ["The gradients are for atoms at rest. Vzz is the tensor's principal value of largest size. A coupling is the size of eQVzz/h, for the isotope's tabulated quadrupole moment Q (Stone, IAEA, INDC(NDS)-0833, 2021).", "Spin–orbit coupling is left out, which can move the gradients at and beside Ir. In our tests it moved some heavy elements' by next to nothing, and Bi's in Bi₂Se₃ by over half."], "caution": "Some of these results are doubtful; see the notes after them.", "values": {"sites": {"Ba": {"Vzz_1e21_V_per_m2": -6.99, "asymmetry": 0.0, "isotope": "137Ba", "quadrupole_coupling_size_MHz": 39.9, "highest_NQR_line_MHz": 20.0}, "Sr": {"Vzz_1e21_V_per_m2": -1.15, "asymmetry": 0.0, "isotope": "87Sr", "quadrupole_coupling_size_MHz": 8.49, "highest_NQR_line_MHz": 1.41}, "Ir": {"Vzz_1e21_V_per_m2": 16.8, "asymmetry": 0.0, "Vzz_axis": "along c", "isotope": "191Ir", "quadrupole_coupling_size_MHz": 331, "highest_NQR_line_MHz": 166}, "Cu": {"Vzz_1e21_V_per_m2": 4.06, "asymmetry": 0.0, "isotope": "63Cu", "quadrupole_coupling_size_MHz": 21.6, "highest_NQR_line_MHz": 10.8}}}, "structure": {"cell": {"a": 4.301, "c": 24.176}, "sites": [["Ba", "3a", 0, 0, 0], ["Sr", "3a", 0, 0, 0.1642], ["Ir", "3a", 0, 0, 0.7509], ["Cu", "3a", 0, 0, 0.4196]], "relaxed_in": "r²SCAN+rVV10", "starting_structure": "a calculated one from the Alexandria database"}, "ground_state": {"method": "r²SCAN+rVV10", "program": "dft", "energy_above_hull_meV_per_atom": 27, "magnetic_order": "none"}, "notes_on_the_results": {"notes": ["By Löwdin's projections in the DFT code, Ir's d orbitals hold 8.35 electrons, and dxy + dx²−y² − (dxz + dyz)/2 − dz² is −0.14, with z along the axis of Vzz. These counts move charge from anions to cations, so they compare only between sites with like neighbours, and to about 0.03 electron. A positive imbalance makes Vzz more positive, but uneven p orbitals, which aren't counted, often outweigh it.", "The gradient at Ir is less sure than the known error says.", "At Ba, Sr and Cu, a coarser mesh of k-points may change the gradient by up to a quarter, or by 0.04 × 10²¹ V/m² where it is small."]}, "run_times": {"this_property": ["r²SCAN+rVV10 single point with electric field gradients (4 atoms, 8,788 k-points): 5.3 min on 4 vCPUs (Intel Xeon).", "r²SCAN+rVV10 single point with electric field gradients on a coarser k-mesh as a check (4 atoms, 3,200 k-points): 85 s on 4 vCPUs (Intel Xeon).", "r²SCAN+rVV10 single point (4 atoms, 2,048 k-points): 30 s on 4 vCPUs (AMD EPYC).", "Together these used 29 vCPU-minutes."]}}